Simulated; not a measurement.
{"formula": "SrGa3Ge", "space_group": "I4mm", "property": "plasma frequency and Fermi velocity", "method": {"name": "r²SCAN", "program": "The DFT code and BoltzTraP2 26.3.1", "known_error": "In our tests on 28 metals, its plasma frequencies missed the measured ones by 13% in the median and were mostly too high, most of all in the magnets Fe and FeSn, at 1.7 and 2.6 times the measured."}, "notes": ["BoltzTraP2 interpolated the bands from 452 irreducible k-points. The sums over the Fermi surface are at 300 K, without spin–orbit coupling. The plasma frequency is Drude's, unscreened. All electrons are taken to have one mean free path λ, which isn't calculated. Correlations that make electrons heavier are left out."], "values": {"plasma_frequency_eV": 5.27, "rms_fermi_velocity_1e5_m_per_s": 9.85, "resistivity_times_mean_free_path_1e-16_ohm_m2": 19.2, "lowest_plasma_frequency_eV": 2.26, "highest_plasma_frequency_eV": 6.25, "resistivity_times_mean_free_path_along_best_axis_1e-16_ohm_m2": 14.2, "resistivity_times_mean_free_path_along_worst_axis_1e-16_ohm_m2": 65.1}, "structure": {"cell": {"a": 4.599, "c": 10.169}, "sites": [["Sr", "2a", 0, 0, 0], ["Ga", "2a", 0, 0, 0.3694], ["Ga", "4b", 0, 0.5, 0.2478], ["Ge", "2a", 0, 0, 0.6182]], "relaxed_in": "r²SCAN", "starting_structure": "a calculated one from the Alexandria database"}, "ground_state": {"method": "r²SCAN", "program": "dft", "energy_above_hull_meV_per_atom": 44, "magnetic_order": "none"}, "notes_on_the_results": {"notes": ["The plasma frequency is 6.25 eV in the ab plane and 2.26 along c, with a root mean square of 5.27. On their own k-mesh, these sums have 0.24 states per eV and atom at the Fermi level.", "The resistivity times λ is 14.2 × 10⁻¹⁶ Ω m² in the ab plane and 65.1 along c, with a harmonic mean of 19.2."]}, "run_times": {"this_property": ["r²SCAN single point with band energies, 4 runs (5 atoms, 400 k-points): from 15 s (bands at 84 k-points) to 34 s (bands at 320 k-points) on 4 vCPUs (AMD EPYC), summing to 1.7 min.", "r²SCAN single point with band energies (5 atoms, 400 k-points, bands at 452 k-points): 11 s on 16 vCPUs (AMD EPYC).", "BoltzTraP2, band interpolation and Boltzmann transport, 3 runs (5 atoms, 4 bands): from 7 s (180 irreducible k-points) to 12 s (452 irreducible k-points) on 4 vCPUs (AMD EPYC), summing to 27 s.", "Together these used 12 vCPU-minutes."]}}